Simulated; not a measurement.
{"formula": "Ca4Al6O12S", "space_group": "I-43m", "property": "lattice thermal conductivity", "of": {"temperature_K": 300}, "method": {"name": "the phonons' Boltzmann equation with three-phonon, four-phonon and isotope scattering, and wave-like tunnelling between branches, on forces from r²SCAN", "program": "The DFT code, phono3py 4.13 and FourPhonon 1.3, with our own scripts for the force constants and the isotopes' scattering", "known_error": "In our test of r²SCAN near 300 K on 44 crystals that are bonded in three dimensions, it lay typically 13% above single crystals' measured values and 50% above polycrystals', and one in ten was off by a factor of 2. Our tests used an earlier version of our scripts."}, "notes": ["The crystal is taken as perfectly ordered, and any mixing of its elements on one kind of site, as in a solid solution, would usually lower the conductivity, and greatly if their masses differ widely.", "The conductivity is a mean over directions, for the perfect lattice as it is at 0 K, whether or not that survives to this temperature.", "The force constants were fitted to the forces in 48 randomly displaced supercells, with Born charges found by perturbation theory with r²SCAN.", "The strongest bonds set the cubic forces' share, which says little of a loosely held atom.", "The carriers' medians are weighted by the heat that each mode carries, and that of the free path needn't be the product of the other two. These medians follow whichever modes still carry the heat, so more scattering can raise them.", "Branches are counted from the lowest at each wavevector.", "The phonons' mesh has 343 wavevectors, and a listed mode's share of the heat is that of all its equivalent wavevectors together. The modes nearest Γ also stand for the longer waves that the mesh misses, so their shares, and those of the lowest frequencies, depend on the mesh. The four-phonon rates are sampled at random, so the lifetime and share of a mode that is scattered mostly that way can be far off.", "Tunnelling between branches is in the conductivity, and is left out of the shares of the heat and of the medians.", "The grains' walls are taken to scatter every phonon.", "Wavevectors q are in the reciprocal axes of the conventional cell.", "The remaining notes are on the crystal's structure and ground state.", "The gap in r²SCAN is typically 20 to 30% too narrow, by our tests."], "structure": {"cell": {"a": 9.023}, "sites": [["Ca", "8c", 0.1777, 0.1777, 0.1777], ["Al", "12d", 0.25, 0.5, 0], ["O", "24g", 0.1461, 0.1461, 0.4253], ["S", "2a", 0, 0, 0]], "relaxed_in": "r²SCAN", "starting_structure": "a calculated one from the Materials Project"}, "values": {"conductivity_W_per_m_K": 4.7, "isotopically_pure_conductivity_W_per_m_K": 4.7, "conductivity_in_100_nm_grains_W_per_m_K": 3.1, "frequency_below_which_heat_is_carried_in_100_nm_grains_cm-1": {"50%": 99, "90%": 364}, "percent_of_heat_by_the_lowest_three_branches_in_100_nm_grains": 39, "lattice_thermal_diffusivity_mm2_per_s": 2.6, "isochoric_heat_capacity_MJ_per_m3_K": 1.83, "heat_carriers": {"median_free_path_nm": null, "median_speed_km_per_s": 3.0, "median_lifetime_ps": null, "percent_of_heat_capacity_that_carries_half_the_heat": null}, "frequency_below_which_heat_is_carried_cm-1": {"50%": 55, "90%": 289}, "percent_of_heat_by_frequency_cm-1": {"0 to 50": 45, "50 to 100": 23, "100 to 150": 10, "150 to 200": 5, "200 to 250": 3, "250 to 300": 3, "300 to 350": 2, "350 to 400": 2, "over 400": 5}, "percent_of_heat_by_branch": {"1": 29, "2": 23, "3": 8, "4": 3, "5": 3, "6": 5, "7 to 69": 29}, "modes_that_carry_the_most_heat": [{"branch": 2, "at": "q = (1/7, 1/7, 0)", "equivalent_wavevectors": 12, "frequency_cm-1": 30, "speed_km_per_s": 3.9, "lifetime_ps": null, "percent_of_heat": null}, {"branch": 1, "at": "q = (1/7, 1/7, 0)", "equivalent_wavevectors": 12, "frequency_cm-1": 23, "speed_km_per_s": 3.0, "lifetime_ps": null, "percent_of_heat": null}, {"branch": 3, "at": "q = (1/7, 1/7, 0)", "equivalent_wavevectors": 12, "frequency_cm-1": 55, "speed_km_per_s": 6.8, "lifetime_ps": null, "percent_of_heat": null}, {"branch": 1, "at": "q = (2/7, 1/7, 1/7)", "equivalent_wavevectors": 24, "frequency_cm-1": 42, "speed_km_per_s": 3.0, "lifetime_ps": null, "percent_of_heat": null}, {"branch": 6, "at": "q = (2/7, 1/7, 1/7)", "equivalent_wavevectors": 24, "frequency_cm-1": 94, "speed_km_per_s": 5.5, "lifetime_ps": null, "percent_of_heat": null}, {"branch": 1, "at": "q = (2/7, 2/7, 0)", "equivalent_wavevectors": 12, "frequency_cm-1": 44, "speed_km_per_s": 2.7, "lifetime_ps": null, "percent_of_heat": null}, {"branch": 4, "at": "q = (2/7, 0, 0)", "equivalent_wavevectors": 6, "frequency_cm-1": 74, "speed_km_per_s": 6.6, "lifetime_ps": null, "percent_of_heat": null}, {"branch": 1, "at": "q = (2/7, 0, 0)", "equivalent_wavevectors": 6, "frequency_cm-1": 40, "speed_km_per_s": 3.6, "lifetime_ps": null, "percent_of_heat": null}], "heat_capacity_weighted_anharmonic_linewidth_percent_of_frequency": 1.8, "cubic_forces_at_classical_thermal_displacements_percent_of_harmonic": 15, "four_phonon_percent_of_heat_carrying_phonons_scattering": 16, "tunnelling_percent_of_conductivity": 11}, "ground_state": {"method": "r²SCAN", "program": "dft", "energy_above_hull_meV_per_atom": 11, "magnetic_order": "none"}, "notes_on_the_results": {"notes": ["The isotopes' scattering is by Tamura's formula, with each atom's density of modes from our own sum over 14,492 wavevectors, in place of phono3py's widths. The Boltzmann equation's time includes two further solutions that were made as checks.", "The conductivity may not be converged, since in the relaxation-time approximation it changes by 13% between a coarser mesh of phonons and this one.", "In a piezoelectric crystal single modes' lifetimes are sensitive to the dynamical quadrupoles, which are left out. So the listed modes have no lifetimes or shares of the heat, and only the speed is given for the carriers.", "The conductivity would be 23% higher without four-phonon scattering, and unchanged in the relaxation-time approximation.", "Our own correction for the longest sound waves, which phono3py's mesh samples poorly, gives 16% of the conductivity.", "Tunnelling isn't calculated again for the mean values without four-phonon scattering, with one isotope of each element and in grains, but is held at 0.50 W/(m K).", "By the fitted force constants, the lowest optical mode at Γ is 64 cm⁻¹, with 47% of its kinetic energy on O, 38% on Ca and 15% on Al; and the lowest mode of the waves that double the cell, at N, is 57 cm⁻¹, with 36% of its kinetic energy on O, 31% on Ca, 17% on Al and 16% on S.", "A separate calculation of its harmonic spectrum, by frozen waves, found no imaginary mode at its own wavevectors."]}, "run_times": {"this_property": ["Drawing of randomly displaced supercells: 2 s on 4 vCPUs (Intel Xeon).", "r²SCAN single point, 46 runs: from 6 s (92 atoms, 2 k-points) to 33 s (115 atoms, 2×2×2 k-mesh) on 16 vCPUs (AMD EPYC), summing to 8.4 min.", "r²SCAN single point, 6 runs: from 11 s (92 atoms, 1 k-point) to 20 s (115 atoms, 1 k-point) on 4 vCPUs (AMD EPYC), summing to 91 s.", "r²SCAN DFPT permittivity and Born charges with their ground state (23 atoms, 3×3×3 k-mesh, further k-points of its own for the field's response): 15 s on 16 vCPUs (AMD EPYC).", "phono3py and FourPhonon, phonon Boltzmann transport with three-phonon scattering and randomly sampled four-phonon processes, after a fit of force constants to given forces (23 atoms, 343 three-phonon q-points): 2.2 min on 16 vCPUs (AMD EPYC).", "Together these used 3.0 vCPU-hours."]}}